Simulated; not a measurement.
{"material": "amorphous SiO₂/largely crystalline HfO₂ with an oxide layer of Sm, at 3.6×10¹⁴ cations/cm²", "family": "thinner and thicker dipole layers between amorphous silica and largely crystalline hafnia", "design": {"dopant": "Sm", "codopant": null, "share": 50, "cations": 4}, "added_cations_1e14_per_cm2": {"Sm": 3.63}, "method": "Learned potentials made this structure. NEP89 quenched the two films, and PET-MAD relaxed them, and then, with every mass set to 25 u, melted the middle of the stack at 5000 K, held it at 3200 K for 4.5 ps, cooled it to 1400 K in 9 ps and then to 100 K, and relaxed it. r²SCAN in our DFT code at 500 eV (PAW, Γ point, dipole correction) then relaxed it for up to 12 steps, towards 0.12 eV/Å. Atoms tagged 0 stayed where the potentials put them, and those tagged 2 moved as one body. The undoped stacks' and crystalline oxides' values were calculated beforehand in our DFT code, with the same PAW files. A threshold shift is the vacuum step of a blank, which is the same stack with a layer of HfO₂, less this stack's. The learned potential is poor for open 4f shells, so it melted Y in place of Sm, and only the DFT relaxation tells the two apart. There Sm is trivalent, with its 4f electrons held in the core, so their levels are left out of the gap. The blank's layer has as many cations as this one. What HSE06 adds to the blank is taken from a blank with eight. No cell was tested for whether bonds still join the silica to the hafnia.", "check_against_measurements": "At this dose the method failed its check. With La, Al and Y, mean shifts from the blank were 0.165 V off, where predicting no shift gives 0.166, though the three came out in the measured order. From the stack with no layer, which wasn't the check's zero, they were 0.05 V off. The measured values were interpolated or scaled from other doses, and the other elements and quantities are unchecked at this one. No measured shift was compared for Sm.", "limits": "There is no silicon channel, gate metal or fixed charge, and the layer was put at the interface by hand. The potentials have no explicit long-range electrostatics. PET-MAD's energies favour large dipoles more than r²SCAN's do, so it probably exaggerates differences between layers. The slab's free faces can set its gap. The melt's height is fixed by an assumed volume for each oxide, which the added thickness mostly repeats.", "note": "This is one small glass. Its step scatters from glass to glass by 0.6 to 1.2 V, depending on the layer, so only the mean of many is a prediction. A state's shares are as our DFT code divides it among the atoms, and another division would give other shares.", "caution": "Some of these results are doubtful; see the notes after them.", "zero_of_the_shifts": "The blank only adds HfO₂ to HfO₂, which should shift nothing, yet its vacuum step lies 0.21 ± 0.05 V from that of the stack with no layer, for an unknown cause. So the zero of these shifts is unsure by about that much, and those from the blank were mostly more negative than the measured ones.", "threshold_shift_of_all_cells_V": {"mean": -0.344, "standard_error": 0.074, "cells": 128, "mean_from_the_stack_with_no_layer": -0.13}, "r2SCAN": {"vacuum_step_hafnia_less_silica_eV": -1.036, "slab_gap_eV": 4.516, "highest_filled_state_shares": {"Si": 0.0, "O": 0.95, "Hf": 0.05, "Sm": 0.0}, "lowest_empty_state_shares": {"Si": 0.0, "O": 0.41, "Hf": 0.56, "Sm": 0.02}, "threshold_shift_V": -0.619, "largest_force_left_eV_per_angstrom": 0.335, "dopants": {"Sm": {"effective_coordination_number": 5.54, "oxygen_bond_angstrom": 2.322, "share_of_its_oxygens_on_Si": 0.29, "share_of_its_oxygens_on_Hf": 0.81}}, "Si_O_Si_bridges": 42, "oxygens_on_one_Si": 12, "O_O_bonds": 0}, "structure_from_the_learned_potentials": {"cell_angstrom": [10.5, 10.5, 28.0], "elements": "Si O O Si O O Si O O O O O O O O O O O Si Si O Si O O O O Si Si O O Si O O Si Si O Si O Si Si O O O O Si Si O O O O O O O Si Si O O O Si Si Si O O Si O O O Si O O O Si O O O O Hf O O O O Hf O O O O Hf O O O O O O Hf O Hf O O Hf O O O O Hf Hf Hf Hf Hf O Hf Hf Hf Hf O Hf Hf Hf O Hf O O O O Hf O Hf O O O O O O O O O O Hf O O Hf O Hf O O O Sm Sm Sm O O Sm O O O", "tags": "0010011010001101100100001001101110110010011110000110110111001001011101011112112111121122221212222122122211212111212211221112211122121222112221121111111111", "positions_angstrom": [[9.808, 4.388, 6.184], [6.827, 3.411, 7.978], [0.691, 8.283, 10.087], [0.954, 9.727, 6.632], [6.502, 7.398, 5.636], [4.763, 6.648, 10.19], [2.907, 4.465, 9.336], [2.878, 5.903, 8.54], [8.603, 7.558, 9.95], [0.759, 0.532, 5.646], [5.803, 4.938, 6.188], [9.678, 7.114, 7.64], [9.862, 7.548, 12.185], [3.31, 1.939, 11.852], [9.866, 4.404, 7.799], [3.171, 8.451, 9.312], [8.297, 2.947, 12.382], [4.779, 7.23, 7.473], [6.358, 0.833, 6.62], [7.204, 0.617, 10.113], [8.28, 4.0, 5.79], [10.03, 7.358, 6.077], [0.396, 3.266, 5.692], [7.738, 0.859, 7.519], [8.086, 5.51, 12.138], [0.888, 8.255, 5.951], [6.811, 3.658, 6.382], [0.993, 6.358, 15.284], [2.112, 10.044, 11.228], [4.859, 0.7, 7.336], [10.393, 4.434, 9.324], [4.476, 5.668, 12.879], [6.543, 4.078, 10.536], [3.263, 0.778, 7.77], [5.87, 3.287, 9.274], [3.073, 4.824, 10.962], [3.914, 7.117, 8.816], [10.159, 9.804, 7.654], [6.042, 9.575, 11.475], [6.037, 6.415, 6.831], [4.265, 3.652, 8.797], [6.526, 9.623, 9.916], [6.716, 8.671, 12.596], [1.429, 3.783, 9.262], [3.859, 6.212, 11.497], [0.844, 1.93, 6.497], [7.196, 6.24, 7.99], [6.655, 10.052, 5.639], [10.175, 5.834, 5.51], [6.12, 1.722, 9.69], [0.112, 5.837, 10.102], [2.39, 1.992, 7.06], [4.14, 8.184, 17.248], [3.334, 0.607, 11.004], [7.415, 8.677, 6.033], [7.042, 0.505, 11.78], [9.168, 3.794, 10.171], [3.32, 0.904, 9.385], [9.21, 0.554, 8.166], [8.287, 7.394, 8.408], [9.57, 2.614, 13.385], [6.299, 2.237, 5.775], [8.869, 8.301, 5.389], [2.176, 8.555, 10.62], [10.222, 1.77, 7.696], [1.995, 5.375, 14.486], [4.543, 10.089, 11.551], [8.023, 4.139, 11.307], [7.6, 8.695, 7.675], [8.782, 0.614, 9.734], [2.43, 9.941, 7.3], [10.064, 7.272, 10.641], [9.188, 1.086, 13.867], [9.542, 7.51, 17.852], [4.654, 2.969, 17.37], [6.129, 8.908, 22.6], [0.732, 6.436, 18.508], [2.755, 5.503, 18.753], [2.63, 8.91, 22.602], [9.648, 5.249, 19.062], [8.528, 8.843, 14.496], [2.465, 9.233, 17.127], [4.517, 5.62, 16.464], [4.375, 6.505, 20.598], [1.456, 7.923, 15.723], [0.857, 0.037, 16.774], [4.374, 2.507, 22.174], [9.627, 6.469, 22.559], [0.877, 9.23, 20.789], [2.627, 3.656, 22.611], [2.566, 0.07, 18.885], [6.125, 1.214, 22.545], [9.682, 0.038, 19.026], [2.628, 10.345, 21.068], [0.869, 1.259, 20.589], [6.129, 10.345, 21.072], [4.373, 1.254, 20.588], [9.956, 6.592, 14.801], [9.628, 10.349, 21.075], [9.629, 8.912, 22.606], [0.529, 2.856, 12.788], [4.378, 9.228, 20.783], [7.878, 1.258, 20.592], [4.379, 7.761, 22.178], [8.461, 6.968, 13.509], [7.652, 10.388, 13.698], [0.875, 2.507, 22.179], [5.324, 2.126, 15.662], [6.122, 3.656, 22.601], [8.349, 3.468, 16.299], [7.938, 6.349, 18.446], [7.975, 0.953, 18.377], [7.88, 7.761, 22.179], [6.127, 5.283, 18.999], [6.125, 5.096, 21.078], [2.626, 5.096, 21.084], [4.653, 6.493, 18.344], [4.158, 0.415, 16.73], [0.878, 7.763, 22.184], [9.625, 1.216, 22.549], [9.47, 3.532, 14.729], [7.043, 2.052, 16.927], [7.934, 5.226, 16.86], [9.627, 5.099, 21.085], [7.88, 6.507, 20.596], [5.405, 5.287, 14.682], [1.659, 8.158, 18.454], [6.005, 0.282, 18.819], [7.878, 3.981, 20.792], [7.881, 9.23, 20.786], [6.443, 7.671, 18.107], [2.628, 6.468, 22.555], [3.858, 3.262, 14.79], [2.623, 1.214, 22.54], [0.876, 3.982, 20.797], [6.13, 6.465, 22.549], [4.063, 1.456, 18.488], [2.747, 7.406, 11.666], [4.373, 3.978, 20.786], [7.875, 2.51, 22.178], [9.625, 3.658, 22.611], [0.697, 1.266, 18.36], [9.514, 2.337, 17.725], [0.873, 6.51, 20.601], [6.761, 6.595, 14.576], [9.805, 8.93, 16.269], [5.938, 9.427, 16.89], [2.491, 3.609, 12.952], [2.239, 2.537, 18.106], [8.039, 10.022, 17.022], [2.797, 4.201, 16.692], [0.93, 5.507, 16.721], [6.537, 3.636, 14.985], [6.158, 0.379, 14.869]]}, "structure_after_r2SCAN": {"cell_angstrom": [10.5, 10.5, 28.0], "elements": "Si O O Si O O Si O O O O O O O O O O O Si Si O Si O O O O Si Si O O Si O O Si Si O Si O Si Si O O O O Si Si O O O O O O O Si Si O O O Si Si Si O O Si O O O Si O O O Si O O O O Hf O O O O Hf O O O O Hf O O O O O O Hf O Hf O O Hf O O O O Hf Hf Hf Hf Hf O Hf Hf Hf Hf O Hf Hf Hf O Hf O O O O Hf O Hf O O O O O O O O O O Hf O O Hf O Hf O O O Sm Sm Sm O O Sm O O O", "tags": "0010011010001101100100001001101110110010011110000110110111001001011101011112112111121122221212222122122211212111212211221112211122121222112221121111111111", "positions_angstrom": [[9.808, 4.388, 6.184], [6.827, 3.411, 7.978], [0.627, 8.244, 10.096], [0.954, 9.727, 6.632], [6.502, 7.398, 5.636], [4.737, 6.664, 10.213], [2.901, 4.46, 9.315], [2.878, 5.903, 8.54], [8.573, 7.522, 9.954], [0.759, 0.532, 5.646], [5.803, 4.938, 6.188], [9.678, 7.114, 7.64], [9.778, 7.486, 12.218], [3.319, 1.834, 11.825], [9.866, 4.404, 7.799], [3.117, 8.426, 9.289], [8.109, 2.854, 12.258], [4.779, 7.23, 7.473], [6.358, 0.833, 6.62], [7.18, 0.577, 10.088], [8.28, 4.0, 5.79], [10.03, 7.358, 6.077], [0.396, 3.266, 5.692], [7.738, 0.859, 7.519], [7.998, 5.456, 12.086], [0.888, 8.255, 5.951], [6.811, 3.658, 6.382], [0.709, 6.288, 15.088], [2.064, 10.003, 11.192], [4.859, 0.7, 7.336], [10.37, 4.419, 9.328], [4.386, 5.658, 12.904], [6.47, 4.102, 10.484], [3.263, 0.778, 7.77], [5.847, 3.265, 9.25], [3.066, 4.806, 10.928], [3.914, 7.117, 8.816], [10.159, 9.804, 7.654], [6.0, 9.436, 11.348], [6.037, 6.415, 6.831], [4.265, 3.652, 8.797], [6.497, 9.594, 9.807], [6.613, 8.483, 12.455], [1.416, 3.773, 9.27], [3.81, 6.19, 11.506], [0.844, 1.93, 6.497], [7.196, 6.24, 7.99], [6.655, 10.052, 5.639], [10.175, 5.834, 5.51], [6.12, 1.71, 9.69], [0.088, 5.797, 10.146], [2.39, 1.992, 7.06], [3.565, 7.991, 17.533], [3.318, 0.518, 10.969], [7.415, 8.677, 6.033], [6.984, 0.364, 11.741], [9.13, 3.768, 10.146], [3.307, 0.885, 9.372], [9.21, 0.554, 8.166], [8.287, 7.394, 8.408], [9.262, 2.59, 13.403], [6.299, 2.237, 5.775], [8.869, 8.301, 5.389], [2.121, 8.511, 10.597], [10.222, 1.77, 7.696], [1.579, 5.226, 14.252], [4.506, 9.955, 11.451], [7.939, 4.105, 11.242], [7.6, 8.695, 7.675], [8.765, 0.586, 9.731], [2.43, 9.941, 7.3], [10.017, 7.231, 10.68], [8.609, 1.27, 14.19], [8.897, 7.112, 17.802], [4.217, 2.637, 17.228], [5.628, 8.592, 22.457], [0.188, 6.184, 18.372], [2.234, 5.26, 18.645], [2.13, 8.595, 22.459], [9.182, 4.868, 18.897], [8.287, 8.826, 14.393], [2.026, 9.037, 16.885], [4.129, 5.426, 16.336], [3.875, 6.19, 20.454], [1.386, 7.778, 15.383], [0.484, -0.081, 16.592], [3.873, 2.192, 22.031], [9.126, 6.154, 22.416], [0.376, 8.914, 20.646], [2.126, 3.34, 22.468], [2.068, -0.228, 18.76], [5.624, 0.899, 22.402], [9.2, -0.252, 18.847], [2.127, 10.029, 20.925], [0.369, 0.944, 20.446], [5.628, 10.03, 20.929], [3.872, 0.939, 20.445], [9.642, 6.628, 14.779], [9.128, 10.034, 20.932], [9.128, 8.597, 22.463], [0.242, 2.485, 12.841], [3.878, 8.912, 20.64], [7.377, 0.943, 20.449], [3.878, 7.446, 22.035], [8.204, 6.975, 13.411], [7.334, 10.342, 13.727], [0.374, 2.192, 22.036], [4.874, 1.846, 15.507], [5.621, 3.34, 22.458], [7.948, 3.078, 16.034], [7.403, 5.867, 18.308], [7.473, 0.69, 18.23], [7.379, 7.446, 22.036], [5.589, 4.902, 18.89], [5.625, 4.78, 20.935], [2.125, 4.781, 20.941], [4.152, 6.199, 18.274], [3.647, 0.113, 16.548], [0.377, 7.448, 22.041], [9.125, 0.901, 22.406], [9.175, 3.669, 14.599], [6.578, 1.717, 16.719], [7.328, 4.723, 16.717], [9.127, 4.784, 20.942], [7.38, 6.192, 20.454], [5.244, 5.117, 14.684], [0.772, 8.019, 17.967], [5.51, -0.01, 18.667], [7.377, 3.666, 20.648], [7.381, 8.915, 20.643], [5.957, 7.234, 17.906], [2.127, 6.153, 22.412], [3.46, 3.051, 14.67], [2.122, 0.898, 22.396], [0.376, 3.667, 20.654], [5.63, 6.15, 22.406], [3.581, 1.135, 18.346], [2.681, 7.366, 11.645], [3.872, 3.663, 20.643], [7.375, 2.194, 22.036], [9.124, 3.343, 22.468], [0.236, 1.014, 18.236], [9.043, 2.042, 17.536], [0.373, 6.195, 20.458], [6.568, 6.477, 14.59], [9.417, 8.688, 16.383], [5.454, 9.035, 16.691], [2.192, 3.472, 12.819], [1.794, 2.268, 18.038], [7.53, 9.745, 16.913], [2.336, 3.947, 16.528], [0.598, 5.477, 16.539], [6.149, 3.303, 14.75], [5.667, 0.092, 14.683]]}, "notes_on_the_results": {"known_limit": "Where our DFT code holds a lanthanide's 4f shell in the core, it uses pslibrary's PAW files with an added f projector. That projector was set by agreement with VASP, so a repeat in VASP isn't wholly independent. "}, "run_times": ["melt and quench of 2 cells with the learned potential PET-MAD, 64 runs (154 atoms): 2,962 to 6,970 s each on 4 vCPUs (AMD EPYC).", "r²SCAN relaxation in our DFT code, 128 runs (154 atoms): 125 to 928 s each on 16 vCPUs (AMD EPYC, Intel Xeon).", "HSE06 single point in our DFT code, 4 runs (154 atoms): 391 to 704 s each on 16 vCPUs (AMD EPYC, Intel Xeon)."]}